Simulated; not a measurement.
{"defect": "interstitial C", "place": "6.4 Å into the Si from interface 1, the (001) interface of Si₀.₇₅Ge₀.₂₅ under Si", "stack": "Si₀.₇₅Ge₀.₂₅ on Si(001)", "series": ["interstitial C in a stack of Si₀.₇₅Ge₀.₂₅ on Si(001), by its depth at interface 1, the (001) interface of Si₀.₇₅Ge₀.₂₅ under Si"], "model": "The clean cell has 240 atoms and is 12.2 × 12.2 Å in the plane. It repeats 17 Å of Si₀.₇₅Ge₀.₂₅ and 16 Å of Si, with no vacuum. The cell is a coherent (001) superlattice of 17 Å of Si₀.₇₅Ge₀.₂₅ and 16 Å of Si, with Si's r²SCAN lattice constant in the plane (a = 5.444 Å). The Si₀.₇₅Ge₀.₂₅ is compressed by 0.9%. The alloy is quasi-random, with nearly its mean composition in each plane, and its band edges are those of a small cell that was chosen to match larger random ones'. It was built from the ideal lattices, and r²SCAN relaxed its atoms and, with the alloy ordered, its period.", "method": "Plane-wave PAW DFT in our DFT code, with waves that fade out about a cutoff of 510 eV and end at 561, the one k-point (¼, ¼, ¼) and 0.01 eV of Gaussian smearing. The meta-GGA r²SCAN and the screened hybrid HSE06 each relaxed all the atoms, at a fixed lattice. The learned potential PET-MAD, which knows no charge, relaxed 70 starts near this site and proposed 25 forms. Rough neutral single points, and then the relaxed states' orbitals, suggested which charges could be stable with the Fermi level between about -0.3 and 1.1 eV on HSE06's scale below. No charge past ±4 was tried, nor past ±2 in a cell that differs from the clean one only by an O atom or an added H. r²SCAN relaxed the likeliest forms, and some that were built by rule, with the charge +2, +1, 0, −1 or −2. In each charge that it held, it also relaxed any new form among the lowest two that another learned potential found from those forms and 32 or more distortions. That search had two rounds, whose starts and forms are counted together, repeats included. The second had more and other distortions, and handed up to twice as many forms to r²SCAN. HSE06 relaxed the lowest of them and further starts, with the charge +2, +1, 0, −1 or −2. Each charge's lowest state was then solved again, in every functional, with a free spin and a search for lower electronic states. A charge counts only if it stays at the defect. Its periodic images are removed by this study's own solution of Komsa and Pasquarello's model, with a Gaussian charge and a fitted dipole between layers of calculated permittivity, lined up at the far atoms. As a check, HSE06 relaxed each state again in a cell of twice the area, without that search. A layer's band edges are calculated apart, in the same functional on a k-mesh, and lined up by the potential at its inner atoms. They are the bulk material's, and lack a thin layer's confinement, though a monolayer's are those of the lone sheet. A crystal's have r²SCAN's shift from spin–orbit coupling, which nothing else has, and a glass's lie in the tails of its bands. No energy has vibrations or temperature.", "known_errors": "Against 10 measured levels of dangling bonds at Si and SiC under SiO₂, HSE06 was 0.58 eV off on average (28% of the gap). That failed our check, as it did no better between like cases than predicting no change. On Si its +1/0 levels were on average 0.31 eV too low (28%), and its 0/−1 levels 0.13 eV too high (12%). On SiC those of a C adatom over a second-layer C, which may not be the measured centre, were 2.01 eV too high (62%). Against 46 measured levels of main-group defects in bulk crystals, placed in the middle of such stacks' channels, HSE06 gave a value for 43, and was 0.13 eV off on average (7% of the gap). That missed our marks, but beat predicting no change between like cases. Against 24 measured levels of transition metals placed likewise, HSE06 was 0.18 eV off on average (13% of the gap). That passed our check. Against 7 measured valence offsets of heterojunctions, HSE06 was 0.12 eV off on average (23% of their size). That missed our marks, but beat predicting no change between like cases. HSE06's isotropic hyperfine couplings were a median of 22% from 9 measured ones. That missed our marks, but beat predicting no change between like cases. This stack's HSE06 barrier for holes from Si₀.₇₅Ge₀.₂₅ into Si, as a mean over its interfaces, is 0.04 eV (21%) over the median of 4 laboratories' measurements. A 4×4 k-mesh moved r²SCAN's formation energies of seven defects by up to 0.03 eV (about 1%) in a stack on Si that is 12 Å wide, and a Si vacancy's by 0.18 eV (about 5%) in one of 11 Å. The search for forms had one round unless the method says two, and it can miss a lower one, above all in a glass. After one round, a harder search put some charge over 0.1 eV lower in r²SCAN in 18 of 70 random defects, by 0.55 eV on average (19% of those formation energies) and up to 1.3. After two, a third round did so in 8 of 50 others, by 0.47 eV on average (23% of those formation energies) and up to 1.0. A state with fewer than two unpaired electrons had our DFT code's light search for lower electronic states, and its standard one lowered none of 180 such states. In 139 defects, VASP's r²SCAN levels on the same structures differed by 0.02 eV on average (0.8% of the first layer's HSE06 gap).", "conventions": "Edges, levels and orbitals count from each functional's own valence edge of Si₀.₇₅Ge₀.₂₅, where that layer comes nearest to the defect. A formation energy has the Fermi level there, and exchanges atoms with graphite. A solid element has its r²SCAN structure, a dense k-mesh, and no spin unless it's Cr, Mn, Fe, Co or Ni. Atoms keep their numbers in the clean stack. The near atoms' places count from the defect's centre, with z across the layers. Each is at its periodic image nearest that, so a bond may cross the cell's edge. An IAO charge is an atom's charge in our DFT code's intrinsic atomic orbitals. A distortion includes any shift of whole layers against each other, which so small a cell can exaggerate.", "band_edges_eV": {"HSE06": {"Si₀.₇₅Ge₀.₂₅": {"valence": 0.0, "conduction": 0.91}, "Si": {"valence": -0.26, "conduction": 0.86}}, "HISS": {"Si₀.₇₅Ge₀.₂₅": {"valence": 0.0, "conduction": 1.17}, "Si": {"valence": -0.28, "conduction": 1.12}}, "TASK": {"Si₀.₇₅Ge₀.₂₅": {"valence": 0.0, "conduction": 0.83}, "Si": {"valence": -0.25, "conduction": 0.75}}, "r²SCAN": {"Si₀.₇₅Ge₀.₂₅": {"valence": 0.0, "conduction": 0.57}, "Si": {"valence": -0.24, "conduction": 0.52}}, "G₀W₀ from HSE06, in the bulk crystal, on HSE06's scale, with no like correction to the defect's levels": {"known_error": "G₀W₀'s edges aren't shown to be better than the hybrids'. It has no vertex terms or vibrations, its gap of Si is 1.41 eV, or 26% over the 1.12 measured at room temperature, and a start from r²SCAN made seven crystals' gaps 6 to 15% narrower.", "Si₀.₇₅Ge₀.₂₅": {"valence": -0.55, "conduction": 0.62}, "Si": {"valence": -0.81, "conduction": 0.6}}}, "lowest held charges as the Fermi level rises through the gap of Si₀.₇₅Ge₀.₂₅": {"HSE06": ["+1", "0", "−1"], "HISS": ["+1", "0", "−1"], "TASK": ["0", "−1"], "r²SCAN": ["0", "−1"]}, "charge_transition_levels": [{"charges": "+1/0", "eV": {"HSE06": 0.04, "HISS": 0.21, "TASK": -0.18, "r²SCAN": -0.13}, "against Si₀.₇₅Ge₀.₂₅": {"in the gap": ["HSE06", "HISS"], "under the valence edge": ["TASK", "r²SCAN"]}, "in_HSE06": {"both_charges_can_be_the_lowest": true, "mass_weighted_distortion_angstrom_root_u": 0.9, "from the edges of Si₀.₇₅Ge₀.₂₅, eV": {"over_valence": 0.04, "under_conduction": 0.87}, "from the edges of Si, eV": {"over_valence": 0.3, "under_conduction": 0.82}, "at the fixed atoms of charge +1": {"vertical_level_eV": 0.15, "relaxation_energy_eV": 0.1}, "at the fixed atoms of charge 0": {"vertical_level_eV": -0.06, "relaxation_energy_eV": 0.1}, "eV in a cell of twice the area": 0.04}}, {"charges": "0/−1", "eV": {"HSE06": 0.71, "HISS": 0.94, "TASK": 0.58, "r²SCAN": 0.41}, "against Si₀.₇₅Ge₀.₂₅": {"in the gap": ["HSE06", "HISS", "TASK", "r²SCAN"]}, "in_HSE06": {"both_charges_can_be_the_lowest": true, "mass_weighted_distortion_angstrom_root_u": 1.5, "from the edges of Si₀.₇₅Ge₀.₂₅, eV": {"over_valence": 0.71, "under_conduction": 0.2}, "from the edges of Si, eV": {"over_valence": 0.97, "under_conduction": 0.16}, "at the fixed atoms of charge 0": {"vertical_level_eV": 0.75, "relaxation_energy_eV": 0.04}, "at the fixed atoms of charge −1": {"vertical_level_eV": 0.57, "relaxation_energy_eV": 0.14}, "eV in a cell of twice the area": 0.73}}], "U = E(q+1) + E(q−1) − 2E(q), in eV, by q": {"0": {"HSE06": 0.67, "HISS": 0.73, "TASK": 0.76, "r²SCAN": 0.54}}, "charge_states": [{"charge": "+1", "formation_energy_eV": {"HSE06": 3.75, "HISS": 3.71, "r²SCAN": 3.74}, "in_HSE06": {"net_spin_moment_mu_B": 1, "atoms": [{"atom": "C241", "bonds_angstrom": {"Si180": 1.763, "Si170": 1.856, "Si165": 1.856}, "bond_angles_degrees": [107.5, 107.6, 144.9], "iao_charge": -0.86}, {"atom": "Si165", "bonds_angstrom": {"C241": 1.856, "Si156": 2.342, "Si155": 2.342, "Si171": 2.457}, "bond_angles_degrees": [102.7, 103.2, 106.2, 106.4, 116.5, 122.6], "iao_charge": 0.32, "iao_charge_in_the_clean_stack": 0.0}, {"atom": "Si180", "bonds_angstrom": {"C241": 1.763, "Si190": 2.292, "Si185": 2.293}, "bond_angles_degrees": [112.3, 112.5, 135.2], "iao_charge": 0.57, "iao_charge_in_the_clean_stack": 0.0}, {"atom": "Si170", "bonds_angstrom": {"C241": 1.856, "Si160": 2.34, "Si152": 2.341, "Si172": 2.458}, "bond_angles_degrees": [102.9, 103.1, 106.2, 106.4, 116.3, 122.7], "iao_charge": 0.32, "iao_charge_in_the_clean_stack": 0.0}], "new_bonds_angstrom": {"Si165–C241": 1.86, "Si170–C241": 1.86, "Si180–C241": 1.76}, "broken_bonds_angstrom": {"Si165–Si180": 2.92, "Si170–Si180": 2.92}, "largest_move_of_a_host_atom_angstrom": {"within 5 Å": 0.73, "beyond": 0.11}, "hirshfeld_spins": {"C241": 0.44}, "hyperfine_couplings_MHz": [{"atom": "C241", "isotope": "C-13", "isotropic": 60.1, "principal_values": [8.7, 8.9, 162.8]}, {"atom": "Si190", "isotope": "Si-29", "isotropic": -29.9, "principal_values": [-43.6, -23.4, -22.8]}, {"atom": "Si185", "isotope": "Si-29", "isotropic": -29.7, "principal_values": [-43.2, -23.2, -22.6]}, {"atom": "Si180", "isotope": "Si-29", "isotropic": 41.9, "principal_values": [41.3, 41.8, 42.5]}], "localised_orbitals": [{"eV": 0.24, "spin": "down", "filling": 0.0, "share_on_the_near_atoms": 0.69, "largest_shares": {"C241": 0.35}}, {"eV": 0.42, "spin": "up", "filling": 0.0, "share_on_the_near_atoms": 0.55, "largest_shares": {"Si180": 0.31}}, {"eV": 0.43, "spin": "down", "filling": 0.0, "share_on_the_near_atoms": 0.55, "largest_shares": {"Si180": 0.3}}], "included_correction_for_periodic_images_eV": 0.05, "near_atoms_angstrom": {"C241": [0.0, 0.0, 0.04], "Si180": [0.0, 0.0, 1.81], "Si165": [-0.56, 1.68, -0.52], "Si170": [0.56, -1.68, -0.52], "Si155": [-2.5, 1.2, -1.74], "Si152": [2.5, -1.2, -1.74], "Si160": [-1.27, -2.47, -1.74], "Si156": [1.28, 2.47, -1.74], "Si190": [2.01, 0.68, 2.68], "Si185": [-2.01, -0.68, 2.68], "Si150": [1.86, 0.62, -3.08], "Si145": [-1.85, -0.63, -3.08], "Si171": [-1.16, 3.47, 1.05], "Si172": [1.15, -3.47, 1.06], "Si173": [3.64, 1.24, 1.07], "Si175": [-3.64, -1.25, 1.07], "Si162": [4.25, -0.61, -0.28]}}, "change of HSE06's formation energy in a cell of twice the area, eV": -0.01, "higher_forms_without_the_electronic_search": {"r²SCAN": [{"eV_higher": 0.7, "net_spin_moment_mu_B": 1, "new_bonds_angstrom": {"Si165–C241": 1.99, "Si170–C241": 1.99, "Si180–C241": 1.84, "Si190–C241": 1.93}, "broken_bonds_angstrom": {"Si180–Si190": 3.44}}]}}, {"charge": "0", "formation_energy_eV": {"HSE06": 3.79, "HISS": 3.92, "r²SCAN": 3.61}, "in_HSE06": {"net_spin_moment_mu_B": 0, "atoms": [{"atom": "C241", "bonds_angstrom": {"Si180": 1.728, "Si165": 1.811, "Si170": 1.812}, "bond_angles_degrees": [106.8, 106.9, 146.3], "iao_charge": -1.15}, {"atom": "Si165", "bonds_angstrom": {"C241": 1.811, "Si156": 2.328, "Si155": 2.33, "Si171": 2.462}, "bond_angles_degrees": [103.5, 104.4, 104.8, 105.0, 116.3, 123.7], "iao_charge": 0.38, "iao_charge_in_the_clean_stack": 0.0}, {"atom": "Si180", "bonds_angstrom": {"C241": 1.728, "Si190": 2.295, "Si185": 2.296}, "bond_angles_degrees": [114.7, 114.8, 130.5], "iao_charge": 0.63, "iao_charge_in_the_clean_stack": 0.0}, {"atom": "Si170", "bonds_angstrom": {"C241": 1.812, "Si160": 2.326, "Si152": 2.329, "Si172": 2.463}, "bond_angles_degrees": [103.6, 104.4, 104.7, 104.9, 116.1, 123.9], "iao_charge": 0.38, "iao_charge_in_the_clean_stack": 0.0}], "new_bonds_angstrom": {"Si165–C241": 1.81, "Si170–C241": 1.81, "Si180–C241": 1.73}, "broken_bonds_angstrom": {"Si165–Si180": 2.84, "Si170–Si180": 2.84}, "largest_move_of_a_host_atom_angstrom": {"within 5 Å": 0.65, "beyond": 0.12}, "localised_orbitals": [{"eV": -0.13, "spin": "both", "filling": 1.0, "share_on_the_near_atoms": 0.67, "largest_shares": {"C241": 0.31}}], "included_correction_for_periodic_images_eV": 0.0, "near_atoms_angstrom": {"C241": [0.0, 0.0, 0.0], "Si180": [0.0, 0.0, 1.73], "Si165": [-0.54, 1.65, -0.53], "Si170": [0.54, -1.65, -0.52], "Si155": [-2.49, 1.22, -1.73], "Si152": [2.49, -1.23, -1.73], "Si160": [-1.26, -2.49, -1.74], "Si156": [1.26, 2.49, -1.74], "Si190": [1.97, 0.68, 2.69], "Si185": [-1.97, -0.68, 2.69], "Si150": [1.86, 0.62, -3.05], "Si145": [-1.85, -0.62, -3.06], "Si171": [-1.15, 3.45, 1.04], "Si172": [1.15, -3.45, 1.04], "Si173": [3.61, 1.23, 1.08], "Si175": [-3.61, -1.24, 1.08], "Si162": [4.24, -0.61, -0.28]}}, "change of HSE06's formation energy in a cell of twice the area, eV": -0.01, "higher_forms_without_the_electronic_search": {"r²SCAN": [{"eV_higher": 0.03, "net_spin_moment_mu_B": 0, "new_bonds_angstrom": {"Si165–C241": 1.81, "Si180–C241": 1.73, "Si185–C241": 1.81}, "broken_bonds_angstrom": {"Si165–Si180": 2.84, "Si180–Si185": 2.83}}, {"eV_higher": 0.57, "net_spin_moment_mu_B": 0, "new_bonds_angstrom": {"Si165–C241": 1.98, "Si170–C241": 1.99, "Si180–C241": 1.87, "Si190–C241": 1.93}, "broken_bonds_angstrom": {"Si180–Si190": 3.47}}]}}, {"charge": "−1", "formation_energy_eV": {"HSE06": 4.5, "HISS": 4.86, "r²SCAN": 4.02}, "in_HSE06": {"net_spin_moment_mu_B": 1, "atoms": [{"atom": "C241", "bonds_angstrom": {"Si180": 1.762, "Si165": 1.799, "Si170": 1.803}, "bond_angles_degrees": [99.7, 114.8, 145.4], "iao_charge": -1.14}, {"atom": "Si180", "bonds_angstrom": {"C241": 1.762, "Si190": 2.284, "Si185": 2.285}, "bond_angles_degrees": [112.6, 112.8, 130.2], "iao_charge": 0.34, "iao_charge_in_the_clean_stack": 0.0}, {"atom": "Si165", "bonds_angstrom": {"C241": 1.799, "Si155": 2.332, "Si156": 2.332, "Si171": 2.444}, "bond_angles_degrees": [103.8, 104.5, 104.7, 104.8, 114.9, 124.8], "iao_charge": 0.38, "iao_charge_in_the_clean_stack": 0.0}, {"atom": "Si170", "bonds_angstrom": {"C241": 1.803, "Si160": 2.325, "Si152": 2.326, "Si172": 2.446}, "bond_angles_degrees": [104.7, 104.7, 104.9, 105.1, 116.2, 121.9], "iao_charge": 0.39, "iao_charge_in_the_clean_stack": 0.0}], "new_bonds_angstrom": {"Si165–C241": 1.8, "Si170–C241": 1.8, "Si180–C241": 1.76}, "broken_bonds_angstrom": {"Si165–Si180": 3.0, "Si170–Si180": 2.73}, "largest_move_of_a_host_atom_angstrom": {"within 5 Å": 0.73, "beyond": 0.13}, "hirshfeld_spins": {"Si180": 0.33}, "hyperfine_couplings_MHz": [{"atom": "Si180", "isotope": "Si-29", "isotropic": -123.5, "principal_values": [-215.5, -77.7, -77.3]}, {"atom": "Si161", "isotope": "Si-29", "isotropic": -71.1, "principal_values": [-78.5, -67.6, -67.3]}, {"atom": "Si172", "isotope": "Si-29", "isotropic": -52.9, "principal_values": [-56.6, -53.6, -48.5]}, {"atom": "Si170", "isotope": "Si-29", "isotropic": -42.4, "principal_values": [-43.4, -42.2, -41.5]}], "localised_orbitals": [{"eV": 0.22, "spin": "up", "filling": 1.0, "share_on_the_near_atoms": 0.7, "largest_shares": {"C241": 0.34}}, {"eV": 0.24, "spin": "down", "filling": 1.0, "share_on_the_near_atoms": 0.7, "largest_shares": {"C241": 0.34}}, {"eV": 0.56, "spin": "up", "filling": 1.0, "share_on_the_near_atoms": 0.56, "largest_shares": {"Si180": 0.29, "Si172": 0.05}}], "included_correction_for_periodic_images_eV": 0.04, "near_atoms_angstrom": {"C241": [0.0, 0.0, 0.02], "Si180": [0.08, -0.24, 1.76], "Si165": [-0.54, 1.63, -0.5], "Si170": [0.54, -1.63, -0.54], "Si155": [-2.48, 1.22, -1.73], "Si156": [1.25, 2.48, -1.73], "Si152": [2.49, -1.23, -1.74], "Si160": [-1.25, -2.49, -1.75], "Si190": [1.96, 0.67, 2.69], "Si185": [-1.96, -0.67, 2.69], "Si150": [1.86, 0.62, -3.05], "Si145": [-1.86, -0.62, -3.06], "Si172": [1.13, -3.41, 1.03], "Si171": [-1.15, 3.45, 1.03], "Si173": [3.61, 1.23, 1.09], "Si175": [-3.61, -1.23, 1.09], "Si162": [4.23, -0.6, -0.28]}}, "change of HSE06's formation energy in a cell of twice the area, eV": 0.01, "higher_forms_without_the_electronic_search": {"r²SCAN": [{"eV_higher": 0.04, "net_spin_moment_mu_B": 1, "new_bonds_angstrom": {"Si155–C241": 1.8, "Si165–C241": 1.77, "Si180–C241": 1.8}, "broken_bonds_angstrom": {"Si155–Si165": 3.02, "Si165–Si180": 2.69}}, {"eV_higher": 0.07, "net_spin_moment_mu_B": 1, "new_bonds_angstrom": {"Si165–C241": 1.8, "Si180–C241": 1.76, "Si185–C241": 1.8}, "broken_bonds_angstrom": {"Si165–Si180": 2.7, "Si180–Si185": 3.01}}, {"eV_higher": 0.56, "net_spin_moment_mu_B": 1, "new_bonds_angstrom": {"Si165–C241": 1.97, "Si170–C241": 1.97, "Si180–C241": 1.89, "Si190–C241": 1.91}, "broken_bonds_angstrom": {"Si180–Si190": 3.43}}]}}], "HSE06's levels beyond that range, without the electronic search, eV": {"+2/+1": -0.53}, "charges_tried_and_not_held": {"HSE06": {"−2": "an electron lay in the stack's own empty states, wholly or in part"}, "r²SCAN": {"−2": "an electron lay in the stack's own empty states, wholly or in part"}}, "agreement_of_the_functionals": {"formation_energies_of_one_sign": "3 of 3"}, "run_times": ["r²SCAN relaxation in our DFT code (240 atoms): 38 s on 16 vCPUs (AMD EPYC).", "search of the defect's forms with the learned potential PET-MAD, 2 runs (241 atoms): 327 to 360 s each on 16 vCPUs (AMD EPYC).", "r²SCAN single point with a search for lower states in our DFT code (240 atoms): 121 s on 16 vCPUs (AMD EPYC).", "r²SCAN rough single points on the proposed forms in our DFT code, 7 runs (241 atoms): 35 to 168 s each on 16 vCPUs (AMD EPYC 9755, Intel Xeon 6975P-C).", "r²SCAN relaxation in our DFT code, 55 runs (240 to 241 atoms): 10 to 27 s each on one H100.", "relaxations with a learned potential, and not DFT, 8 runs (241 atoms): 5 to 11 s each on one shared H100.", "r²SCAN single point with a search for lower states in our DFT code, 7 runs (241 atoms): 11 to 31 s each on one H100.", "HSE06 relaxation in our DFT code, 2 runs (240 to 480 atoms): 15 to 34 s each on one H200.", "HSE06 single point with a search for lower states in our DFT code (240 atoms): 36 s on one H200.", "HSE06 relaxation in our DFT code, 8 runs (241 to 481 atoms): 21 to 79 s each on one H100.", "HSE06 single point with a search for lower states in our DFT code, 8 runs (241 atoms): 39 to 86 s each on one H100.", "HISS single point with a search for lower states in our DFT code, 3 runs (241 atoms): 56 to 76 s each on one H100.", "HISS single point with a search for lower states in our DFT code (240 atoms): 59 s on one H200.", "TASK single point with a search for lower states in our DFT code, 3 runs (241 atoms): 12 to 24 s each on one H100.", "TASK single point with a search for lower states in our DFT code (240 atoms): 140 s on 16 vCPUs (AMD EPYC)."]}